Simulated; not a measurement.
{"formula": "Ba2SrBiO6", "space_group": "P-31c", "property": "electric field gradients and quadrupole couplings", "method": {"name": "r²SCAN", "program": "dft", "known_error": "In our tests on 74 crystals, none a known magnet or with a U, 83 quadrupole couplings lay typically 10% from the measured ones, but small ones can be far off, and in four salts with nearly degenerate d orbitals Fe's Mössbauer splittings were mostly 1.6 to 3 times too large."}, "notes": ["The gradients are for atoms at rest. Vzz is the tensor's principal value of largest size. A coupling is the size of eQVzz/h, for the isotope's tabulated quadrupole moment Q (Stone, IAEA, INDC(NDS)-0833, 2021, and for Bi arXiv:2503.19488). The gradients are calculated with harder PAW data than usual, which can change the gradients at elements other than Bi by about a tenth.", "Spin–orbit coupling is left out, which can move the gradients at and beside Bi. In our tests it moved some heavy elements' by next to nothing, and Bi's in Bi₂Se₃ by over half.", "The gradients are those of the magnetic state, whose order, uneven filling of the orbitals or slight distortion can give a site a gradient or an asymmetry that the structure's symmetry forbids. Where it makes a site's atoms differ, the largest is given. An NQR line leaves out the hyperfine field of that order, which would split it.", "The remaining notes are on the crystal's structure and ground state.", "r²SCAN can give a metal moments that are too large, or that the real one lacks, and can choose the wrong order."], "caution": "Some of these results are doubtful; see the notes after them.", "values": {"sites": {"Ba": {"Vzz_1e21_V_per_m2": 3.52, "asymmetry": 0.0, "isotope": "137Ba", "quadrupole_coupling_size_MHz": 20.1, "highest_NQR_line_MHz": 10.0}, "Sr": {"Vzz_1e21_V_per_m2": 6.93, "asymmetry": 0.0, "isotope": "87Sr", "quadrupole_coupling_size_MHz": 51.1, "highest_NQR_line_MHz": 8.51}, "Bi": {"Vzz_1e21_V_per_m2": -4.63, "asymmetry": 0.0, "Vzz_axis": "along c", "isotope": "209Bi", "quadrupole_coupling_size_MHz": 47.3, "highest_NQR_line_MHz": 7.88}, "O": {"Vzz_1e21_V_per_m2": 6.62, "asymmetry": 0.31, "isotope": "17O", "quadrupole_coupling_size_MHz": 4.1, "highest_NQR_line_MHz": 1.21}}}, "structure": {"cell": {"a": 6.299, "c": 11.319}, "sites": [["Ba", "4f", "1/3", "2/3", 0.5598], ["Sr", "2a", 0, 0, 0.25], ["Bi", "2c", "1/3", "2/3", 0.25], ["O", "12i", 0.0757, 0.3851, 0.1398]], "relaxed_in": "r²SCAN", "starting_structure": "a calculated one from the Open Quantum Materials Database"}, "ground_state": {"method": "r²SCAN", "program": "dft", "energy_above_hull_meV_per_atom": 137, "magnetic_order": "ferromagnetic", "kind_of_order_is_decided_in_this_method": false}, "notes_on_the_results": {"notes": ["By Löwdin's projections, Bi's p orbital along the axis of Vzz holds 0.57 electrons, and the two across it 0.57 each on average. These counts move charge from anions to cations, so they compare only between sites with like neighbours, and to about 0.03 electron. In our tests an imbalance of under 0.2 electron followed the gradient poorly.", "At Ba, Sr and O, a coarser mesh of k-points may change the gradient by up to a quarter, or by 0.04 × 10²¹ V/m² where it is small.", "The remaining notes are on the crystal's structure and ground state.", "The crystal's carriers and moments are those of holes in its anions' p bands. A functional without exact exchange spreads such holes too far, and so can a hybrid on the same symmetric structure. A real crystal would probably trap them, on single anions or in bonds between two, and not be a magnetic metal."]}, "run_times": {"this_property": ["r²SCAN single point with electric field gradients, 2 runs (20 atoms, spin-polarised, 800 eV cutoff): 1.9 min (320 k-points) and 4.3 min (600 k-points) on 16 vCPUs (Intel Xeon).", "r²SCAN single point (20 atoms, 320 k-points, spin-polarised): 60 s on 16 vCPUs (Intel Xeon).", "Together these used 1.9 vCPU-hours."]}}